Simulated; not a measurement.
{"what": "The passage of one Al atom through monolayer h-BN with a single B vacancy, at 6% biaxial tension.", "series": ["Metals through monolayer h-BN with a single B vacancy, at 6% biaxial tension (the metal changes)", "Al through monolayer h-BN with a single B vacancy, under biaxial tension (the strain changes)"], "method": "Plane-wave PAW DFT in our DFT code, with a smooth cutoff about 510 eV, Gaussian smearing of 0.01 eV, a dipole correction and a search for lower electronic states at each minimum and top. Structures, and every value that names no other method, are from r²SCAN+rVV10 on Γ alone, at its own lattice constant. The values of HSE06+rVV10, rev-vdW-DF2, RPBE are single points at those structures, and not their own minima or saddles. HSE06's rVV10 has our DFT code's own fitted damping. RPBE has no dispersion. The periodic cell is neutral, with one guest, and the sheet free-standing, with no substrate, metal film or field. Energies are static, with no zero-point or thermal terms, and with collinear spin and no spin–orbit coupling.", "search": "The learned potential PET-MAD-S 1.6 proposed the structures: it dropped the atom on up to ten spots of each face (or of one, where they're alike) and put it at 16 random places in the sheet, all within 2.3 Å of the defect's middle. The minima and tops given here were then relaxed in r²SCAN+rVV10, with every atom free and the cell fixed, the tops by a climbing elastic band. The atom was also dropped into the widest channel in r²SCAN+rVV10 itself. The path is the lowest over all those hops, which may be joined through copies by symmetry. Hops that looked far lower than the highest weren't climbed. No path was tried on which the atom stays behind in place of one of the sheet's, so a lower route may exist.", "lab_check": "The barriers are unchecked, as we found no measured one for a metal's passage through a known opening. Against related measurements, mostly on supported sheets or bulk crystals, r²SCAN+rVV10 missed two of our marks. Taking a top under the free atom's energy plus 0.3 eV as passable, it gave 4 of 5 reported outcomes (3 of them inferred with DFT's help), but not the only one that was blocked, Au at bilayer silica. For K on graphene it gave a binding 46% (0.46 eV) stronger, and a height just over 7% lower, than those on graphite, against marks of 25% and 7%. It met our marks on 6 bond lengths in graphene's holes (1.2% off on average; 4 are EXAFS fits of N-doped carbon powders) and on adatoms' sites and magnetism (5 of 6 right, but not Co's site).", "known_errors": "The search can miss a lower path or minimum. A second one, with other random starts and twice the effort, moved 5 of 58 random cases' barriers by over 0.1 eV: one down by 0.4 eV (53%), and four up by 8 to 14%. Another learned potential led DFT to a barrier over 0.1 eV lower in 2 of 27 (by 4 to 5%), and to such a deeper minimum in 1 of 28 (by 7% of its binding). Cells about twice as large moved 10 barriers by 0.05 eV on average (1.5% of their mean, but 45% of the smallest), and their binding energies by up to 7%, though the cases that depend most on the k-mesh weren't among them. In 4 cases VASP, on the same structures, differed by up to 0.02 eV in the barrier (at most 8%) and up to 0.13 eV in the binding energy (29% of that one).", "definitions": "A minimum counts if the guest has pulled none of the sheet's atoms from its place and lies within 3.1 Å of the defect's axis, or else only where no other was found. A landing is the lowest such one that an atom dropped from that side relaxed into, which can lie within the sheet, or at which the proposed paths stopped at over 0.5 Å from the middle on that side, if the way from there has the same top. A barrier is the path's top over that landing, so it leaves out the energy to get away again afterwards. The binding energy is the free atom's and the empty sheet's, less that of the deepest minimum that counts, which needn't lie on the path. A height is over the sheet's middle plane, as that lies about the atom. The solid metal is fcc Al.", "empty_sheet": {"cell": "N36B35", "unstrained_lattice_constant_A": 2.499, "faces_are_alike": true, "widest_straight_channel_radius_to_the_nuclei_A": 1.88, "buckling_A": 0.0, "cell_moment_muB": {"r²SCAN+rVV10": 1.0, "HSE06+rVV10": 1.0, "rev-vdW-DF2": 1.0, "RPBE": 1.0}, "highest_filled_and_lowest_empty_level_from_the_upper_vacuum_eV": {"r²SCAN+rVV10": [-6.23, -4.73], "HSE06+rVV10": [-6.78, -4.36]}, "about": "This is the lowest form that was found from starts near the plain cut. One whose atoms have hopped to other sites could be lower.", "largest_move_as_the_opening_relaxed_A": 0.36}, "free_atom_moment_muB": {"r²SCAN+rVV10": 1.0, "HSE06+rVV10": 1.0, "rev-vdW-DF2": 1.0, "RPBE": 1.0}, "outcome": "From above the atom relaxes as far as it does from below, so no barrier was found on the way in. What holds it back is the depth of its minimum. In r²SCAN+rVV10 the opening holds the atom 11.6 eV more tightly than the perfect sheet does, so getting away costs more than passing.", "energies": {"barrier_from_above_eV": {"r²SCAN+rVV10": 0.0}, "binding_energy_eV": {"r²SCAN+rVV10": 12.11, "HSE06+rVV10": 12.32, "rev-vdW-DF2": 11.87, "RPBE": 11.07}, "deepest_minimum_over_the_solid_metal_eV": {"r²SCAN+rVV10": -8.38}, "deepest_minimum_over_an_adatom_on_the_perfect_sheet_eV": {"r²SCAN+rVV10": -11.6, "HSE06+rVV10": -11.82, "rev-vdW-DF2": -11.38, "RPBE": -10.99}}, "agreement": {"binding_energy": "The 4 functionals span 1.25 eV (10% of r²SCAN+rVV10's value), and agree on the sign."}, "landing_from_above": {"height_A": -0.0, "nearest_neighbours_A": {"N": [1.78, 1.78, 1.78]}, "guest_hirshfeld_moment_muB": 0.0, "guest_bader_charge_e": 2.47, "largest_move_of_a_sheet_atom_A": 0.12, "cell_moment_muB": {"r²SCAN+rVV10": 0.0, "HSE06+rVV10": 0.0, "rev-vdW-DF2": 0.0, "RPBE": 0.0}, "highest_filled_and_lowest_empty_level_from_the_upper_vacuum_eV": {"r²SCAN+rVV10": [-6.18, -1.32], "HSE06+rVV10": [-6.72, -1.22]}}, "structures": {"about": "Cartesian positions in Å, from r²SCAN+rVV10, of the guest and of 24 of the sheet's atoms about its way.", "cell": [[15.896, 0.0, 0.0], [-7.948, 13.767, 0.0], [0.0, 0.0, 14.0]], "empty": ["N 1.64 -0.95 0.00", "B -1.37 2.37 0.00", "N -0.01 1.89 0.00", "N -1.35 3.90 0.00", "B 1.37 -2.38 0.00", "N 2.70 -3.12 0.00", "B 2.74 0.00 0.00", "N 4.05 -0.78 0.00", "B 1.37 2.37 0.00", "N 2.67 1.54 0.00", "B 0.00 4.64 0.00", "N 1.35 3.89 0.00", "B 4.01 -2.32 0.00", "B 3.99 2.30 0.00", "N -4.04 -0.78 0.00", "B -4.01 -2.32 0.00", "N -2.70 -3.11 0.00", "B -2.73 0.00 0.00", "N -1.63 -0.94 0.00", "B -3.99 2.31 0.00", "N -2.67 1.54 0.00", "B 0.00 -4.61 0.00", "B -1.36 -2.37 0.00", "N 0.00 -3.09 0.00"], "landing_from_above": ["Al 0.00 0.00 0.00", "N 1.54 -0.89 0.00", "B -1.34 2.40 0.00", "N 0.00 1.78 0.00", "N -1.35 3.90 0.00", "B 1.41 -2.36 0.00", "N 2.70 -3.12 0.00", "B 2.75 -0.04 0.00", "N 4.05 -0.78 0.00", "B 1.34 2.40 0.00", "N 2.67 1.54 0.00", "B 0.00 4.64 0.00", "N 1.35 3.90 0.00", "B 4.02 -2.32 0.00", "B 3.98 2.30 0.00", "N -4.05 -0.78 0.00", "B -4.02 -2.32 0.00", "N -2.70 -3.12 0.00", "B -2.75 -0.04 0.00", "N -1.54 -0.89 0.00", "B -3.98 2.30 0.00", "N -2.67 1.54 0.00", "B 0.00 -4.60 0.00", "B -1.41 -2.36 0.00", "N 0.00 -3.08 0.00"]}, "run_times": ["relaxation with r²SCAN+rVV10 in our DFT code (2 atoms): 4 s on 8 vCPUs (AMD EPYC).", "starting structures, relaxed by the learned potential PET-MAD-S 1.6 (71 atoms): 71 s on 4 vCPUs (AMD EPYC).", "r²SCAN+rVV10 relaxations in our DFT code, with searches for lower electronic states, 18 runs (71 to 72 atoms): 47 to 244 s each on 16 vCPUs (AMD EPYC).", "a search for resting places and paths, by the learned potential PET-MAD-S 1.6 (72 atoms): 87 s on 8 vCPUs (Intel Xeon).", "single points in our DFT code, with searches for lower electronic states, by r²SCAN+rVV10, rev-vdW-DF2, RPBE, 3 runs (1 to 72 atoms): 56 to 500 s each on 16 vCPUs (AMD EPYC).", "HSE06+rVV10 single point in our DFT code, started from r²SCAN+rVV10's, with searches for lower electronic states, 3 runs (1 to 72 atoms): 16 to 45 s each on one H200.", "r²SCAN+rVV10 relaxation of the solid metal in our DFT code (1 atoms): 8 s on 8 vCPUs (AMD EPYC)."]}